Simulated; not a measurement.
{"film": "CuAl", "face": "η₂-CuAl(001)", "precursor": "[CuI]3", "co_reactants": ["Al(C2H5)3"], "about": "A calculated cycle of thermal atomic layer deposition (ALD), in growth on one face of the film itself, so it says nothing of nucleation on another material. Its values are calculated, and use a measurement only where they say so. The precursor and the process may never have been tried, and volatility wasn't calculated. * marks an adsorbed species, (g) a gas and (s) a solid. Formulas show which atoms are joined, and no multiple bonds.", "caveat": "In rev-vdW-DF2's tests of this slab with Cl, CO and an adatom, a finer k-mesh than the energies' moved an energy of adsorption by up to 0.02 eV (1.6%), a wider cell (where the site was the same) by 0.01 eV (1.1%), and more held layers by 0.05 eV (3.6%), where the percentages are of those energies' mean size. The film is taken to be this form of the crystal, though it may grow in another, or be amorphous.", "series": ["Thermal ALD on η₂-CuAl(001) with Al(C2H5)3, in which the metal's precursor changes", "Thermal ALD on η₂-CuAl(001) from [CuI]3, in which the co-reactant changes", "Thermal ALD from [CuI]3 and Al(C2H5)3, in which the film or its face changes"], "conditions": "[CuI]3 at 10 Pa for 2 s, then Al(C2H5)3 at 100 Pa for 10 s, each followed by 5 s in vacuum. Single CuI units are in equilibrium with larger molecules, which are taken to land as such units with no barrier. Single Al(C2H5)3 units are in equilibrium with larger molecules, which are taken to land as such units with no barrier.", "method": {"slab": "The slab was cut from the crystal at rev-vdW-DF2's lattice (a = 12.064, b = 4.085, c = 6.914 Å), and is 11.3 Å thick, with its lowest 70% of atoms held and Al and Cu outermost. That cell is monoclinic, with β = 124.9°. In rev-vdW-DF2 it had the lowest surface energy of 43 endings of 6 low-index faces that aren't polar, each in its smallest cell, at chemical potentials midway between those of the film's equilibria with its two neighbouring solids.", "dft": "Plane-wave PAW DFT in our DFT code. Each adsorbed fragment and each step was calculated alone on a slab about 11 to 14 Å wide. Learned potentials proposed poses and paths, and rev-vdW-DF2 gave the structures and the adsorbates' harmonic vibrations. r²SCAN+rVV10, optB88-vdW and RPBE are single points on those. optB88-vdW is close kin to rev-vdW-DF2, so their agreement shows little. RPBE has no dispersion, and can leave a molecule unbound on those structures, which acts as a false barrier to its landing, so its kinetics means little for bulky precursors.", "network": "The steps were listed by rule: the loss of each ligand, the scissions of small fragments, chosen transfers of H and of ligands, and the ways to volatile products. A step outside that list may be faster. A metal complex or silane that any of our cycles doses is taken only in the pose in which it lands, even where a step makes it on the face. Some have a form that is lower by 0.2 to about 2 eV, so such a step can be far too slow. No step here joins C* to C2*, which can matter. The co-reactant by itself runs on all this cycle's steps, which depend on the precursor's ligands, so its own deposit, and whether growth counts as self-limited, can differ greatly between cycles on one face.", "rates": "Harmonic transition-state theory, on the adsorbates' own modes less a saddle's lowest, with those under 50 cm⁻¹ raised to that, and ideal gases with their full entropy. There's no tunnelling, and equivalent paths count once. Diffusion and a molecule's landing in its adsorbed state are assumed to have no barrier. An atom joins or leaves a solid, with no barrier, as a bare adatom. On a flat face a lone one usually lies well above the solid, so the last ligand may leave more easily at a real step or island. A metal atom can also do so with one of the face's O, as at a kink, and in a further run with one halogen. Either can give etching, which may or may not be real. Where DFT's layers of a compound film's own elements, or of Al or Zn, gather into islands, atoms also pass straight between those and the solids, which can speed etching as well as growth, though a step's values are a lone adatom's. Other atoms first have to leave theirs.", "simulation": "Our own mean-field rate equations, with 15 sites a nm² and nothing fitted to measurements, ran from the clean face for up to 100 cycles. Residues can go on building up for thousands, so even a growth that isn't marked as still changing may later fall, or stop. By-products never return, one with a metal, Si or B but no C or H leaves no faster than its vapour pressure in that functional allows (where it isn't also a reactant, and the calculated solids and 100 Pa of O2 can make it up; RPBE's is often many powers of ten above the others', and can give false etching), and the face keeps its structure. In a cycle, residues stay on top and block the face, and a solid that their chemical potentials favour is only noted. The precursor was also run by itself, on the steps that all its cycles on this face share, and once more with its metal's carbides, nitrides, oxides and phosphides free to grow and one atomic layer of the film within reach. Any carbon of its own can also become graphite, with no barrier, in a third such run, and in no other. In those three its own O, and its N except on a nitride, are crowded as its other fragments are. No other solid has a surface of its own, so the model can miss the growth of an oxide that ends a real window. The cycles ended sooner only where they repeated exactly, or were very slow to integrate. Any others are marked as still changing if their deposit varied by over 5% plus 0.005 atoms a nm² in the last 30, unless they swing. A swing's mean can depend on the time steps. The metal and each calculated compound of the film's two elements can grow, with no barrier to nucleation or to mixing, though a bare metal atom reaches a compound only through its pure solid, and one atomic layer of the earlier film can react in each cycle, or in the whole of a reactant's run by itself. Many windows rest on that depth. Bare foreign adatoms that are under 1e-20 a site name no solid, unless the face also holds islands of them, or bare carbon chains.", "crowding": "A fragment's binding weakens as in DFT's layers of it, or of one with the same two or more atoms other than H, and steeply beyond the densest, which a small cell can make too sharp for a large ligand. Any other, and NH3, is raised by the layer's spreading pressure times its van der Waals footprint, and if it's volatile by at most its binding. Any attraction in DFT's layers is left out, unless single atoms gather into islands. A gas with a calculated vapour pressure counts as volatile above 1e-4 Pa, a sharp switch that can itself start or stop the growth. Only this cycle's own layers lend their curves, so another cycle on this face may crowd the same fragment differently. A molecule that may lie on top of the layer takes almost no room, so one that evaporates slowly can pile up past a layer. A metal complex's saddle is raised as its reactants are, and any other by the mean of its two sides. There are no hydrogen bonds between unlike species, so NH3 and H2O are hindered too much. In 5678 of our rev-vdW-DF2 calculations of a fragment or a saddle in a layer of another, made after this rule was chosen, the mean rise was 0.52 eV, and 0.80 eV by this rule, whose mean error was 0.50 eV (77% of the rises' mean size). 40% of those layers were of O, CO, Cl or F, and 75% on pure metals. A full layer can jam, since a step's products need their whole size in it, which can give a false lack of growth. Growth can be very sensitive to those sizes: making one residue 7% smaller cut one cycle's a hundredfold, and giving fragments that differ only in H their own sizes, in place of one, moved some onsets by over 200 K, in several functionals alike. The model also assumes that H crowds only H, that bare metal atoms crowd only each other, that a co-reactant's own O, N, halogen, Si, B, Al or Zn species crowd only each other (but for O beside a halide or oxide precursor), and that all the rest crowd each other. In DFT's layers those groups do crowd each other. The assumption stands in for a real layer's defects and for reactions on top of it, so the groups' amounts can add up to more than a real face holds. One further run has a single group."}, "checks_against_measurements": ["This model missed our pass mark against published processes (70% of each outcome right, and temperatures within 50 K, better than guessing their median and 75% in order). So did an earlier version, whose cases guided its changes. It ran at its own doses, on flat faces, and is fitted to no case, but wasn't built blind to any. Growth counted, self-limited or not, at any temperature that the paper tried, unless one foreign solid stayed favoured. The figures are rev-vdW-DF2's. Its new cases are too few for a pass. Of 6 processes that grew the metal, it grew it in 3, but all of those are just old cases with one more dose. In 6 that grew an oxide or a nitride, it grew no metal, but nothing else either. For 7 precursors, its temperatures of decomposition were a mean 219 K from the published ones (42% of the absolute temperature; +162 K with its sign), or 120 K (23%; +40 K) if their carbon can become graphite, against 85 K for guessing their median. Many of the published ones are only upper bounds, and one is disputed. On the old cases, which are no test of the changes, it grew the metal in 19 of the 24 that did (RPBE in 4, and rev-vdW-DF2 in 2 if every adsorbate crowds every other), and wrongly in 3 of the 11 that didn't. It was off by 78 K (16%; +58 K) in 18 lowest reported temperatures of growth, against 47 K for guessing, and by 267 K (50%; +255 K) in 8 of decomposition, or 126 K (24%; +37 K) with graphite, against 86 K. Temperatures outside 50 to 650 °C count as those ends, and without graphite 9 of the 15 precursors didn't decompose below 650 °C. Most of the processes that grew the metal burn the ligands of Ru, Rh or Ir, and none confirms the model's growth from a chloride, or of a silicide or an aluminide.", "The model also missed our pass mark on published processes for Co, Cu, Ni, Pt, W and four nitrides, with no silicide or aluminide among them. They were listed beforehand, but the model was then changed after runs on closely related cycles, and a few weren't calculated. In rev-vdW-DF2 it grew the metal in 13 of 15 that did (7 if every adsorbate crowds every other, and 4 in RPBE), though two of those were only a Cu precursor's own decomposition. The count stayed at 13 until more of nitrogen's steps were added, which made it 14, but that came after these results had been seen, so the gain is no test. It grew the metal in just 2 of 12 more that had been set aside as poorer tests. It grew a conducting nitride in 2 of 10 that did, and only from 450 °C. Of 28 that gave an oxide, another nitride or nothing, it wrongly grew the conductor in 11 (4 with that crowding), and nothing in 14. With O₂ or O₃ as the only co-reactant, all 12 processes of Co, Cu, Ni and W really gave oxides, but it gave the metal in 7. It was off by a mean 122 K (23% of the absolute temperature; +89 K with its sign) in 11 lowest reported temperatures of growth, most of all on the nitrides, against 79 K for guessing their median. In 11 temperatures of decomposition, many only bounds and none on Cu or Ni, it was off by 264 K (51%; +264 K), or 135 K (26%; +84 K) with graphite, against 66 K. Those figures count as 650 °C the 2 that didn't grow below that, and the 7 that didn't decompose (1 with graphite).", "Against the tabulated enthalpies of 26 whole reactions of 12 precursors (halides, carbonyls and RuO₄), for each molecule of precursor, the mean absolute error was 1.57 eV (47% of the mean size) in rev-vdW-DF2, 1.59 (47%) in r²SCAN+rVV10, 1.94 (57%) in optB88-vdW and 1.76 (52%) in RPBE. Every one was too far uphill in every method, so the methods' spread doesn't show this error. VASP repeated three of them in all but RPBE, and was a further 0.05 to 0.36 eV uphill (2% to 13% of the error). In rev-vdW-DF2, 93 differences between them of over 0.3 eV (5.1 on average) were 15% off, and 95% had the right sign. So rev-vdW-DF2 missed our pass mark (0.5 eV and 15%). For 3 that burn two precursors' ligands, the mean absolute error was 5.53 eV (8.9% of the mean size) in rev-vdW-DF2, 4.46 (7.1%) in r²SCAN+rVV10, 5.67 (9.1%) in optB88-vdW and 4.88 (7.8%) in RPBE. So rev-vdW-DF2 missed our pass mark (the same).", "Against 15 barriers of small molecules on Ru, Rh, Ir and NiAl, derived from measurements (three are those of functionals that match molecular beams, one of them RPBE), the mean absolute error was 0.41 eV (46% of the mean size) in rev-vdW-DF2, 0.50 (55%) in r²SCAN+rVV10, 0.35 (39%) in optB88-vdW and 0.16 (18%) in RPBE. On average rev-vdW-DF2 put the 7 from the gas 0.56 eV (77%) too low, the 5 splittings on the surface 0.29 eV (31%) too low and the 3 recombinations 0.28 eV (22%) too high. In rev-vdW-DF2, 29 differences between them of over 0.2 eV (0.87 on average) were 58% off, and 86% had the right sign. So rev-vdW-DF2 missed our pass mark (0.2 eV and 25%, with differences under 50% off and 85% right in sign). RPBE met it. Trends between faces are barely tested. No measured case had a halogen, a precursor or a large ligand, or was on Mo or a silicide.", "Against 9 binding energies of H, O and small molecules on Ru, Rh and Ir, derived from measurements, the mean absolute error was 0.33 eV (29% of the mean size) in rev-vdW-DF2, 0.49 (43%) in r²SCAN+rVV10, 0.33 (29%) in optB88-vdW and 0.29 (25%) in RPBE. In rev-vdW-DF2, all of them were too strong. RPBE's error is mostly that of NH₃ and two alkanes, which it binds too weakly or not at all. In rev-vdW-DF2, 7 differences between them of over 0.2 eV (0.61 on average) were 25% off, and 100% had the right sign. So rev-vdW-DF2 missed our pass mark (0.2 eV and 25%, with differences under 50% off and 85% right in sign). Trends between faces are barely tested. No measured case had a halogen, a precursor or a large ligand, or was on Mo or a compound."], "this_network": {"fragments": 36, "steps": {"with a saddle": 50, "with no saddle on their lowest proposed path": 1, "with an estimated top": 4, "dropped, since a fragment of theirs falls apart by itself": 1}, "layers": 10}, "how_steps_are_given": "Each functional's list is the reaction energy and the barrier (electronic, in eV), and log10 of the rate constant per second at 200, 300 and 400 °C. All are for the bare face, and count from reactants that lie apart, so crowding changes them. A rate is the constant times each reactant's coverage, and a landing's is for one site at its dose's pressure. The bonds and the prefactor are rev-vdW-DF2's, and the prefactor goes with the electronic barrier at 300 °C. The lists of fastest steps rank only scissions, chosen transfers and desorption, and not additions or most other reverse steps, which may be faster.", "cycle": {"simulation": "rev-vdW-DF2's at 75 °C", "outcome": "unlimited growth, off the film's composition", "its last cycle's balance for each Cu atom, to two figures, without traces but with side reactions, which an endless supply of gas can make huge": "Al(C2H5)3(g) + 0.33 [CuI]3(g) → Cu(s) + Al(C2H5)2I(g) + 0.5 C2H4(g) + 0.5 C2H6(g)", "route": "One closed route along that cycle's net flows, for one unit of Cu. Others run beside it, so its net reaction needn't be the balance.", "net": {"reaction": "Al(C2H5)3(g) + 1/3 [CuI]3(g) → Cu(s) + Al(C2H5)2I(g) + 1/2 C2H4(g) + 1/2 C2H6(g)", "electronic energy, and free energy at 200, 300 and 400 °C with each gas at 1 bar, in eV": {"rev-vdW-DF2": [-0.94, -1.29, -1.36, -1.42], "r²SCAN+rVV10": [-1.06, -1.41, -1.48, -1.54], "optB88-vdW": [-0.9, -1.25, -1.32, -1.39], "RPBE": [-0.75, -1.1, -1.17, -1.23]}, "by_other_methods": {"about": "Enthalpy at 298 K, partly from measurement. The gases and the solid's free atoms are in each method, in Gaussians, with rev-vdW-DF2's vibrations. The atoms condense by their elements' measured enthalpies of sublimation (CRC Handbook, 2000), and a compound forms from its elements in rev-vdW-DF2. It has no spin–orbit coupling, whose lowering of a heavy atom would put deposition further downhill. No rate or simulation uses it. Against the tabulated enthalpies of 12 reductions of gaseous halides and oxides by H₂, the mean absolute error was 0.46 eV (20% of the mean size) in ωB97M-V, 0.55 (23%) in ωB97M(2) and 0.35 (15%) in CCSD(T). So ωB97M-V missed our pass mark (0.5 eV and 15%). On the 26 reactions by which the slabs' methods were checked, the mean absolute error was 0.72 eV (21% of the mean size) in ωB97M-V, 0.85 (25%) in ωB97M(2) and 0.32 (9.4%) in CCSD(T). On the 3 that burn ligands, the mean absolute error was 1.68 eV (2.7% of the mean size) in ωB97M-V, 1.68 (2.7%) in ωB97M(2) and 0.32 (2.1%) in CCSD(T) (on the 1 that gave a value). No scored case had Rh or Ir.", "enthalpy_at_25_°C_eV": {"ωB97M-V": -0.74, "ωB97M(2)": -0.54}}}, "doses": [{"dose": "[CuI]3", "sum": "1/3 [CuI]3(g) → Cu(s) + I*", "steps": [{"step": "[CuI]3(g) → 3 CuI*", "times": "1/3", "rev-vdW-DF2": [-4.62, 0.0, 3.5, 3.5, 3.5], "r²SCAN+rVV10": [-4.85, 0.0, 3.5, 3.5, 3.4], "optB88-vdW": [-4.72, 0.0, 3.5, 3.5, 3.4], "RPBE": [-3.12, 0.0, 3.5, 3.5, 3.5]}, {"step": "CuI* → Cu* + I*", "rev-vdW-DF2": [0.29, 0.41, 7.8, 8.6, 9.1], "r²SCAN+rVV10": [0.51, 5.7, 6.8, 7.6], "optB88-vdW": [0.23, 0.36, 8.4, 9.1, 9.5], "RPBE": [0.33, 0.45, 7.4, 8.3, 8.8], "bonds_at_the_saddle": "Cu–I 4.05 Å", "log10_prefactor": 12.2}, {"step": "Cu* → Cu(s)", "reaction_energy_eV": {"rev-vdW-DF2": -0.56, "r²SCAN+rVV10": -0.84, "optB88-vdW": -0.5, "RPBE": -0.47}}]}, {"dose": "Al(C2H5)3", "sum": "Al(C2H5)3(g) + I* → Al(C2H5)2I(g) + 1/2 C2H4(g) + 1/2 C2H6(g)", "steps": [{"step": "Al(C2H5)3(g) → Al(C2H5)3*", "rev-vdW-DF2": [-1.5, 0.0, 4.9, 4.8, 4.8], "r²SCAN+rVV10": [-1.74, 0.0, 4.9, 4.8, 4.8], "optB88-vdW": [-1.55, 0.0, 4.9, 4.8, 4.8], "RPBE": [-0.22, 0.0, 1.0, 0.8, 0.6]}, {"step": "Al(C2H5)3* + I* → Al(C2H5)3I*", "note": "Its top isn't a converged saddle, but is held where a learned potential's was.", "rev-vdW-DF2": [0.35, 0.88, 4.1, 5.7, 6.8], "r²SCAN+rVV10": [0.38, 1.07, 2.0, 4.0, 5.4], "optB88-vdW": [0.29, 0.79, 5.0, 6.4, 7.5], "RPBE": [0.16, 0.63, 6.6, 7.8, 8.6], "log10_prefactor": 13.4}, {"step": "Al(C2H5)3I* → Al(C2H5)2I* + C2H5*", "rev-vdW-DF2": [-0.79, 0.38, 9.5, 10.2, 10.7], "r²SCAN+rVV10": [-0.77, 0.51, 8.1, 9.1, 9.7], "optB88-vdW": [-0.76, 0.37, 9.6, 10.3, 10.7], "RPBE": [-0.62, 0.3, 10.3, 10.9, 11.3], "bonds_at_the_saddle": "Al–C 3.13 Å", "log10_prefactor": 13.5}, {"step": "Al(C2H5)2I* → Al(C2H5)2I(g)", "rev-vdW-DF2": [1.91, 1.91, -1.6, 1.8, 4.1], "r²SCAN+rVV10": [2.06, 2.06, -3.3, 0.4, 2.9], "optB88-vdW": [1.98, 1.98, -2.4, 1.1, 3.5], "RPBE": [0.69, 0.69, 11.3, 12.5, 13.1], "log10_prefactor": 18.5}, {"step": "C2H5* → C2H4* + H*", "times": "1/2", "rev-vdW-DF2": [0.14, 1.32, -0.4, 1.8, 3.3], "r²SCAN+rVV10": [0.28, 1.39, -1.2, 1.1, 2.7], "optB88-vdW": [0.04, 1.36, -0.9, 1.4, 3.0], "RPBE": [0.29, 1.49, -2.2, 0.2, 2.0], "bonds_at_the_saddle": "C–H 1.64 Å", "log10_prefactor": 13.3}, {"step": "C2H5* + H* → C2H6*", "times": "1/2", "rev-vdW-DF2": [0.07, 1.39, -1.6, 1.0, 2.8], "r²SCAN+rVV10": [-0.01, 1.38, -1.5, 1.0, 2.8], "optB88-vdW": [0.16, 1.52, -3.0, -0.2, 1.8], "RPBE": [-0.15, 1.42, -1.9, 0.7, 2.6], "bonds_at_the_saddle": "C–H 1.58 Å", "log10_prefactor": 13.2}, {"step": "C2H4* → C2H4(g)", "times": "1/2", "rev-vdW-DF2": [1.38, 1.38, 2.6, 5.0, 6.7], "r²SCAN+rVV10": [1.38, 1.38, 2.6, 5.1, 6.8], "optB88-vdW": [1.48, 1.48, 1.5, 4.2, 6.0], "RPBE": [0.81, 0.81, 8.6, 10.0, 11.0], "log10_prefactor": 17.2}, {"step": "C2H6* → C2H6(g)", "times": "1/2", "rev-vdW-DF2": [0.22, 0.22, 11.7, 11.9, 12.1], "r²SCAN+rVV10": [0.24, 0.24, 11.5, 11.8, 12.0], "optB88-vdW": [0.28, 0.28, 11.1, 11.5, 11.7], "RPBE": [-0.11, 0.0, 13.0, 13.1, 13.1], "log10_prefactor": 13.9}]}]}, "competing_reactions": {"fastest_steps_of_each_reactant_and_ligand": {"CuI*": [{"step": "CuI* → Cu* + I*", "values": "as above"}, {"step": "Al(C2H5)3* + CuI* → Al(C2H5)3I* + Cu*", "note": "Its top isn't a converged saddle, but is held where a learned potential's was.", "rev-vdW-DF2": [0.65, 0.65, 6.1, 7.3, 8.1], "r²SCAN+rVV10": [0.9, 0.9, 3.4, 5.2, 6.4], "optB88-vdW": [0.52, 0.52, 6.9, 7.8, 8.5], "RPBE": [0.49, 0.74, 4.5, 5.8, 6.8], "log10_prefactor": 13.0}, {"step": "CuI* + Al* → AlI* + Cu*", "rev-vdW-DF2": [0.44, 6.0, 7.1, 7.9], "r²SCAN+rVV10": [0.59, 0.8, 4.0, 5.5, 6.5], "optB88-vdW": [0.41, 6.0, 7.1, 7.9], "RPBE": [0.47, 0.69, 5.1, 6.4, 7.3], "bonds_at_the_saddle": "Cu–I 3.56 Å, I–Al 3.33 Å", "log10_prefactor": 12.5}, {"step": "CuI* → CuI(g)", "rev-vdW-DF2": [3.3, 3.3, -18.4, -12.4, -8.3], "r²SCAN+rVV10": [3.64, 3.64, -22.0, -15.4, -10.8], "optB88-vdW": [3.33, 3.33, -18.7, -12.7, -8.5], "RPBE": [2.58, 2.58, -10.8, -6.1, -2.9], "log10_prefactor": 16.6}], "Al(C2H5)3*": [{"step": "Al(C2H5)3* → Al(C2H5)2* + C2H5*", "rev-vdW-DF2": [-0.4, 0.02, 11.9, 11.9, 12.0], "r²SCAN+rVV10": [-0.27, 0.05, 11.6, 11.7, 11.8], "optB88-vdW": [-0.42, 0.02, 11.9, 12.0, 12.0], "RPBE": [-0.47, 0.0, 12.3, 12.3, 12.3], "bonds_at_the_saddle": "Al–C 2.71 Å", "log10_prefactor": 12.2}, {"step": "Al(C2H5)3* + CuI* → Al(C2H5)3I* + Cu*", "values": "as above"}, {"step": "Al(C2H5)3* → Al(C2H5)3(g)", "rev-vdW-DF2": [1.5, 1.5, 3.3, 5.9, 7.7], "r²SCAN+rVV10": [1.74, 1.74, 0.7, 3.8, 5.9], "optB88-vdW": [1.55, 1.55, 2.7, 5.4, 7.3], "RPBE": [0.22, 0.22, 13.0, 13.1, 13.1], "log10_prefactor": 19.1}], "C2H5*": [{"step": "C2H5* → C2H4* + H*", "values": "as above"}, {"step": "C2H5* → CH3CH* + H*", "rev-vdW-DF2": [0.54, 1.71, -4.1, -1.2, 0.8], "r²SCAN+rVV10": [0.73, 1.84, -5.5, -2.4, -0.1], "optB88-vdW": [0.44, 1.75, -4.5, -1.5, 0.6], "RPBE": [0.64, 1.8, -5.0, -1.9, 0.2], "bonds_at_the_saddle": "C–H 1.65 Å", "log10_prefactor": 13.8}, {"step": "C2H5* → CH2* + CH3*", "rev-vdW-DF2": [0.05, 2.33, -11.1, -6.8, -3.9], "r²SCAN+rVV10": [0.14, 2.35, -11.4, -7.1, -4.1], "optB88-vdW": [-0.07, 2.36, -11.5, -7.2, -4.1], "RPBE": [0.08, 2.41, -12.0, -7.6, -4.5], "bonds_at_the_saddle": "C–C 2.25 Å", "log10_prefactor": 13.6}]}, "the_precursor_alone": {"about": "One dose and purge of the precursor on the clean face at 400 °C, in rev-vdW-DF2's simulation.", "gases_given_off_less_taken_up_per_nm2": {"I2(g)": 66000, "[CuI]3(g)": -44000, "[CuI]4(g)": -28, "I(g)": 12, "AlI3(g)": 7.2, "[CuI]2(g)": -0.34, "CuI(g)": -0.19}, "left_on_each_nm2": {"Cu*": 8.2, "I*": 5.5, "AlI3*": 0.26, "CuI*": 0.11}, "doubt": "For its gases to leave at 400 °C, the model's crowding has to weaken their binding: I2's by at least 1.6 eV and I's by at least 1.0 eV. On a real face they may stay, or react in another way.", "one_of_its_routes": "[CuI]3(g) → 3 Cu(s) + 3/2 I2(g)", "steps": [{"step": "[CuI]3(g) → 3 CuI*", "values": "as above"}, {"step": "CuI* → Cu* + I*", "times": "3", "values": "as above"}, {"step": "2 I* → I2(g)", "times": "3/2", "note": "No minimum was found for I2*, whose pieces stand for it.", "rev-vdW-DF2": [3.84, 3.84, -25.0, -18.0, -13.1], "r²SCAN+rVV10": [4.01, 4.01, -26.8, -19.5, -14.4], "optB88-vdW": [3.96, 3.96, -26.3, -19.1, -14.1], "RPBE": [3.15, 3.15, -17.7, -12.0, -8.0], "log10_prefactor": 15.8}, {"step": "Cu* → Cu(s)", "times": "3", "values": "as above"}]}, "by_thermodynamics": {"about": "Each reactant's most favourable overall reaction by itself or with the film, whatever its rate, among the calculated solids and this network's gases, by rev-vdW-DF2's free energy at 300 °C.", "[CuI]3": {"reaction": "21/5 CuAl(s) + [CuI]3(g) → 4/5 Cu9Al4(s) + AlI3(s)", "electronic energy, and free energy at 200, 300 and 400 °C with each gas at 1 bar, in eV": {"rev-vdW-DF2": [-3.82, -2.83, -2.64, -2.46], "r²SCAN+rVV10": [-4.36, -3.38, -3.19, -3.01], "optB88-vdW": [-3.97, -2.98, -2.79, -2.61], "RPBE": [-1.96, -0.97, -0.78, -0.6]}, "agreement": "The functionals agree on the sign at 300 °C, where they differ by up to 2.41 eV, or 103% of its mean size."}, "Al(C2H5)3": {"reaction": "18/5 CuAl(s) + Al(C2H5)3(g) → 2/5 Cu9Al4(s) + 3/4 Al4C3(s) + 15/4 CH4(g)", "electronic energy, and free energy at 200, 300 and 400 °C with each gas at 1 bar, in eV": {"rev-vdW-DF2": [-2.62, -4.14, -4.41, -4.67], "r²SCAN+rVV10": [-2.96, -4.48, -4.74, -5.01], "optB88-vdW": [-2.78, -4.3, -4.57, -4.83], "RPBE": [-2.06, -3.58, -3.85, -4.11]}, "agreement": "The functionals agree on the sign at 300 °C, where they differ by up to 0.89 eV, or 20% of its mean size."}}, "decomposition_in_the_gas": {"method": "Single points in Gaussian bases in our DFT code, on PBE0-D3(BJ) structures, for the single steps that a search with the learned potential OrbMol-v2 found likeliest. Saddles have transition-state theory's rates, and bonds that break without one a ceiling, from rejoining at every collision. The rates are for 10 Pa of the vapour in 100 Pa of N2, and are forward ones alone, so less is lost where the products rejoin. Surfaces, chains and routes of several steps aren't counted, and can be far faster. Against 5 measured rates of silanes' and aluminium alkyls' eliminations at high pressure, the rates were off by a mean factor of 18.1 in ωB97M-V, 19.8 in PBE0-D3(BJ) and 86.0 in r²SCAN-D4. As free-energy barriers, in ωB97M-V, 8 differences between them of over 0.2 eV (0.68 on average) were 29% off, and 100% had the right sign. So ωB97M-V missed our pass mark (tenfold, with differences under 50% off and 85% right in sign). No transition metal's rate was checked, nor the slowing at low pressure. These rates aren't in the simulation.", "[CuI]3": {"fastest_at_400_°C": "CuI → Cu + I", "doubts": ["These are the rates of the route through single CuI alone, and neither the vapour's rate nor a ceiling on it: at 300 °C it's mostly oligomers, which may decompose far faster by themselves."], "log10 of the calculated channels' forward rate per second at 200, 300 and 400 °C": {"ωB97M-V": [-33.1, -24.8, -18.9], "PBE0-D3(BJ)": [-33.4, -25.0, -19.1], "r²SCAN-D4": [-36.4, -27.5, -21.3], "ωB97M(2)": [-36.5, -27.6, -21.3]}, "notes_on_the_results": {"doubts": ["The splitting of Cu2I2 or Cu3I3 or Cu4I4 isn't counted as decomposition. In ωB97M-V, under 0.1% of the formula units in 10 Pa are single CuI at 100 °C, and under 0.1% at 400 °C. The total lacks their reactions with each other, and the oligomers' own channels."]}}, "Al(C2H5)3": {"fastest_at_400_°C": "Al(C2H5)3 → AlH(C2H5)2 + C2H4", "log10 of the calculated channels' forward rate per second at 200, 300 and 400 °C": {"ωB97M-V": [-1.5, 1.0, 2.8], "PBE0-D3(BJ)": [-0.8, 1.6, 3.3], "r²SCAN-D4": [0.5, 2.6, 4.2], "ωB97M(2)": [-2.0, 0.6, 2.4], "CCSD(T)": [-1.8, 0.8, 2.6]}}}}, "simulated_growth": {"about": "Simulated every 25 °C. Growth is the metal's atoms a nm² in the last cycle, and counts from 0.15. It's unlimited, as in chemical vapour deposition, if it's over 30 or if a dose of the precursor by itself still deposits over a quarter as much after 200 to 1,900 s of it, on the shared steps, which lack any traps or routes that this cycle's add. That deposit may then still be changing, by tenfold or more. What one reactant deposits otherwise is named at about that share, and etching is a net loss of the metal. Such rates assume an endless supply of gas. Self-limited growth needn't be saturated, since the cycle may clear the residues that stop a reactant by itself. A window is where growth is self-limited, the metal's share of the deposit is within 9 at.% of the film's, the precursor doesn't go on depositing with its residues, and no foreign solid is named. One is named only if it's favoured at the end of every dose (in unlimited growth, of the precursor's), among the elements and the incomplete set of compounds, nearly all binary, that were calculated. The face also has to hold over one atom a nm² of each of its foreign elements, even if only in whole ligands, so a solid may be favoured within a window too. Of several, the one that gains most for each of its atoms is named, though another may be more stable. Where the cycles swing, and no solid passes that test in all of them, one that passes it in over half of them is named. Wherever growth passed those tests as self-limited, up to five cycles were also run with the precursor's dose 100 times as long, and likewise with that of any co-reactant with Al or Zn. The precursor's part of a deposit is its metal, and that co-reactant's is all the rest. Unless that part was then under 4.5 atoms a nm², or under 7.5 times the usual growth, whole runs followed with the dose 10 and 100 times as long, and one that swings gives its mean. A rise from one length to the next is steep if each usual dose's length adds over 0.15 atoms a nm², and over a quarter of the usual growth. Growth doesn't count as self-limited where that part passes 45 atoms a nm² (80 for the precursor on a metal, with a co-reactant of Si or B, or with one of Al or Zn where the precursor alone deposits under 0.15) with or after a steep rise, even if it then levels off. Where the hundredfold dose gave under 45, but over 13.5 and over 22.5 times the usual growth, a dose 1,000 times as long was run too, which counts only if its own rise is steep. All those runs start from the clean face, which a longer dose can poison sooner, so a rise can be missed. The amounts are given up to 400 °C, and not for the further runs. All four functionals put every checked deposition from a halide, a carbonyl or RuO4 too far uphill, by about half of its enthalpy's mean size, so a lack of growth, or etching, may be false even where they agree.", "doubt": "For this halide the functionals may err downhill. rev-vdW-DF2's enthalpy of 1/4 [CuI]4(g) → Cu(s) + 1/2 I2(g) at 25 °C is 0.16 eV, 62% under ωB97M-V's 0.42 (which uses the metal's measured sublimation), and optB88-vdW's is near it. So their growth, above all by the precursor alone, may be false or begin too cold. Any metal from the precursor by itself grows at this compound face's rates, though it would soon cover the face, so such growth may be false. In rev-vdW-DF2 CuI's dose is over 10,000 times its vapour pressure at 50 to 175 °C, so it would probably just condense there. The model doesn't let it, so any growth there may be false.", "rev-vdW-DF2": {"outcomes": {"50 °C": "no growth of CuAl", "75 to 125 °C": "unlimited growth, off the film's composition", "150 °C": "unlimited growth, off the film's composition, with solid C favoured", "175 to 400 °C": "unlimited growth, off the film's composition", "425 to 450 °C": "unlimited growth, off the film's composition; the co-reactant by itself, from the clean face, goes on depositing its own metal", "475 °C": "unlimited growth; the co-reactant by itself, from the clean face, goes on depositing its own metal", "500 to 650 °C": "unlimited growth, off the film's composition; the co-reactant by itself, from the clean face, goes on depositing its own metal"}, "°C": [100, 150, 200, 250, 300, 350, 400], "Cu in a cycle": [0.94, 16, 330, 2400, 12000, 44000, 130000], "Al in a cycle": [0, 0, 6.7, 110, 970, 6000, 30000], "Cu from the precursor alone": [1.3, 28, 330, 2400, 12000, 44000, 130000], "atoms from Al(C2H5)3 alone, in one dose after a long exposure of the clean face": [0, 0.3, 6.9, 86, 800, 5200, 26000], "at_50_°C_where_the_cycles_give_no_growth": {"left_on_each_nm2": {"Cu*": 8.1, "C2H5*": 6.4, "Al(C2H5)I2*": 1.3, "Al(C2H5)3I*": 0.89}, "most_limiting_step": "C2H5* → C2H4* + H*, in the dose and purge of Al(C2H5)3. Its barrier on the bare face is 1.32 eV. Made ten times faster both ways, it raises the growth a few cycles later from 0.015 to 0.12, the most of 7 tried that pile up no residue. Over the last 20 of 200 more cycles the mean growth is 0.12 with that haste, and 0.015 without."}}, "r²SCAN+rVV10": {"outcomes": {"50 to 75 °C": "no growth of CuAl", "100 °C": "unlimited growth, off the film's composition", "125 to 175 °C": "unlimited growth, off the film's composition, with solid CuI favoured", "200 °C": "unlimited growth, off the film's composition, with solid C favoured", "225 to 425 °C": "unlimited growth, off the film's composition", "450 to 500 °C": "unlimited growth, off the film's composition; the co-reactant by itself, from the clean face, goes on depositing its own metal", "525 °C": "unlimited growth; the co-reactant by itself, from the clean face, goes on depositing its own metal", "550 to 650 °C": "unlimited growth, off the film's composition; the co-reactant by itself, from the clean face, goes on depositing its own metal"}, "°C": [100, 150, 200, 250, 300, 350, 400], "Cu in a cycle": [0.28, 2.9, 45, 420, 2500, 11000, 42000], "Al in a cycle": [0, 0, 1.0, 28, 280, 1900, 9600], "Cu from the precursor alone": [0.1, 2.9, 44, 410, 2500, 11000, 42000], "atoms from Al(C2H5)3 alone, in one dose after a long exposure of the clean face": [0, 0.042, 1.4, 19, 190, 1400, 7600], "at_75_°C_where_the_cycles_give_no_growth": {"left_on_each_nm2": {"C2H5*": 6.8, "Cu*": 1.2, "Al(C2H5)I2*": 1.1, "Al(C2H5)3I*": 0.77}, "most_limiting_step": "C2H5* → C2H4* + H*, in the dose and purge of Al(C2H5)3. Its barrier on the bare face is 1.39 eV. Made ten times faster both ways, it raises the growth a few cycles later from 0.047 to 0.26, the most of 12 tried that pile up no residue. Over the last 20 of 200 more cycles the mean growth is 0.24 with that haste, and 0.044 without."}}, "optB88-vdW": {"outcomes": {"50 to 75 °C": "no growth of CuAl", "100 °C": "unlimited growth, off the film's composition", "125 to 150 °C": "unlimited growth, off the film's composition, with solid CuI favoured", "175 °C": "unlimited growth, off the film's composition, with solid C favoured", "200 °C": "unlimited growth, off the film's composition, with solid CuI favoured", "225 to 400 °C": "unlimited growth, off the film's composition", "425 to 450 °C": "unlimited growth, off the film's composition; the co-reactant by itself, from the clean face, goes on depositing its own metal", "475 °C": "unlimited growth; the co-reactant by itself, from the clean face, goes on depositing its own metal", "500 to 650 °C": "unlimited growth, off the film's composition; the co-reactant by itself, from the clean face, goes on depositing its own metal"}, "°C": [100, 150, 200, 250, 300, 350, 400], "Cu in a cycle": [0.24, 3.0, 130, 1100, 6000, 23000, 67000], "Al in a cycle": [0, 0, 1.8, 42, 410, 2700, 14000], "Cu from the precursor alone": [0.46, 11, 140, 1100, 6000, 23000, 67000], "atoms from Al(C2H5)3 alone, in one dose after a long exposure of the clean face": [0, 0.095, 2.9, 35, 340, 2400, 13000], "at_75_°C_where_the_cycles_give_no_growth": {"left_on_each_nm2": {"Cu*": 8.1, "C2H5*": 6.4, "Al(C2H5)3I*": 1.6, "Al(C2H5)I2*": 0.37}, "most_limiting_step": "C2H5* → C2H4* + H*, in the dose and purge of Al(C2H5)3. Its barrier on the bare face is 1.36 eV. Made ten times faster both ways, it raises the growth a few cycles later from 0.025 to 0.18, the most of 7 tried that pile up no residue. Over the last 20 of 200 more cycles the mean growth is 0.18 with that haste, and 0.025 without."}}, "RPBE": {"outcomes": {"50 to 125 °C": "no growth of CuAl", "150 to 175 °C": "self-limited growth, off the film's composition", "200 to 275 °C": "self-limited growth, off the film's composition; a dose converts or removes nearly all of the main solid within reach, so the amounts may depend on that assumed depth", "300 °C": "growth; a dose converts or removes nearly all of the main solid within reach, so the amounts may depend on that assumed depth; the deposit rises steeply with a longer dose of Al(C2H5)3, to several layers", "325 to 350 °C": "unlimited growth; a dose converts or removes nearly all of the main solid within reach, so the amounts may depend on that assumed depth; the co-reactant by itself, from the clean face, goes on depositing its own metal", "375 °C": "unlimited growth, off the film's composition; a dose converts or removes nearly all of the main solid within reach, so the amounts may depend on that assumed depth; the co-reactant by itself, from the clean face, goes on depositing its own metal", "400 to 450 °C": "unlimited growth; a dose converts or removes nearly all of the main solid within reach, so the amounts may depend on that assumed depth; the co-reactant by itself, from the clean face, goes on depositing its own metal", "475 to 500 °C": "unlimited growth, off the film's composition; a dose converts or removes nearly all of the main solid within reach, so the amounts may depend on that assumed depth; the co-reactant by itself, from the clean face, goes on depositing its own metal", "525 °C": "unlimited growth, off the film's composition; the co-reactant by itself, from the clean face, goes on depositing its own metal", "550 to 650 °C": "unlimited growth, off the film's composition"}, "°C": [100, 150, 200, 250, 300, 350, 400], "Cu in a cycle": [0.012, 0.9, 8.9, 17, 25, 43, 54], "Al in a cycle": [0, 0, 1.4, 7.7, 18, 53, 65], "Cu from the precursor alone": [0, 0.0066, 0.061, 0.38, 1.6, 5.8, 17], "atoms from Al(C2H5)3 alone, in one dose after a long exposure of the clean face": [0, 0, 0.043, 0.72, 5.8, 44, 76], "atoms a nm² in a cycle with longer doses of Al(C2H5)3": {"275 °C": {"times as long": [1, 10, 100], "Cu": [20, 36, 59], "Al": [10, 40, 230]}, "300 °C": {"times as long": [1, 10, 100], "Cu": [25, 44, 65], "Al": [18, 86, 590]}}, "still_changing_in_the_last_cycle": "50 °C", "earlier_cycles_that_did_grow_where_the_last_doesn't,_if_ten_or_more": {"75 °C": 16}, "where_the_layer_swings_from_cycle_to_cycle_so_that_the_last_ones'_mean_is_given": "425 °C", "at_125_°C_where_the_cycles_give_no_growth": {"left_on_each_nm2": {"Cu*": 8.2, "C2H5*": 4.0}, "most_limiting_step": "Cu(C2H5)* → Cu(C2H4)* + H*, in the dose and purge of Al(C2H5)3. Its barrier on the bare face is 0.93 eV. Made ten times faster both ways, it raises the growth a few cycles later from 0.12 to 0.63, the most of 10 tried that pile up no residue. Over the last 20 of 200 more cycles the mean growth is 0.63 with that haste, and 0.12 without."}}, "rev-vdW-DF2, if every adsorbate crowds every other": {"50 °C": "no growth of CuAl", "75 °C": "unlimited growth, off the film's composition, with solid CuI favoured", "100 to 200 °C": "unlimited growth, off the film's composition", "225 °C": "unlimited growth, off the film's composition, with solid C favoured", "250 to 500 °C": "unlimited growth, off the film's composition", "525 °C": "unlimited growth, off the film's composition; the co-reactant by itself, from the clean face, goes on depositing its own metal", "550 to 575 °C": "unlimited growth; the co-reactant by itself, from the clean face, goes on depositing its own metal", "600 to 650 °C": "unlimited growth, off the film's composition; the co-reactant by itself, from the clean face, goes on depositing its own metal"}, "rev-vdW-DF2, if a metal atom can join or leave the film with one halogen, as at a kink": {"50 °C": "no growth of CuAl", "75 to 125 °C": "unlimited growth, off the film's composition", "150 °C": "unlimited growth, off the film's composition, with solid C favoured", "175 to 400 °C": "unlimited growth, off the film's composition", "425 to 450 °C": "unlimited growth, off the film's composition; the co-reactant by itself, from the clean face, goes on depositing its own metal", "475 °C": "unlimited growth; the co-reactant by itself, from the clean face, goes on depositing its own metal", "500 to 650 °C": "unlimited growth, off the film's composition; the co-reactant by itself, from the clean face, goes on depositing its own metal"}}, "one_simulated_cycle": {"about": "Cycle 100 of rev-vdW-DF2's simulation at 75 °C, on each nm². Only the largest amounts are given.", "doses": [{"dose": "[CuI]3", "gases_given_off_less_taken_up": {"[CuI]3(g)": -0.057, "C2H6(g)": 0.029, "C2H4(g)": 0.029}, "left_after_its_purge": {"Cu*": 8.1, "C2H5*": 6.2, "Al(C2H5)3I*": 1.8, "I*": 0.17, "Al(C2H5)I2*": 0.097}, "change_in_solids": {"Cu(s)": 0.17}}, {"dose": "Al(C2H5)3", "gases_given_off_less_taken_up": {"Al(C2H5)2I(g)": 0.17, "Al(C2H5)3(g)": -0.17, "C2H4(g)": 0.056, "C2H6(g)": 0.056}, "left_after_its_purge": {"Cu*": 8.1, "C2H5*": 6.3, "Al(C2H5)3I*": 1.8, "Al(C2H5)I2*": 0.097}, "change_in_solids": {}}]}, "simulated_window_up_to_400_°C": {"rev-vdW-DF2": "none", "r²SCAN+rVV10": "none", "optB88-vdW": "none", "RPBE": "none", "agreement": "No functional has one.", "rev-vdW-DF2, if every adsorbate crowds every other": "none", "rev-vdW-DF2, if a metal atom can join or leave the film with one halogen, as at a kink": "none", "self-limited growth, without the window's other conditions": {"rev-vdW-DF2": "none", "r²SCAN+rVV10": "none", "optB88-vdW": "none", "RPBE": "150 to 275 °C"}}}